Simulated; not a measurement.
{"formula": "KLiS", "space_group": "P4/nmm", "property": "spin–orbit splittings at the band edges", "method": {"name": "r²SCAN with spin–orbit coupling", "program": "dft", "known_error": "In our tests on 11 semiconductors with no atom heavier than tellurium, r²SCAN's split-off energies were typically 5% under the measured ones (in Carrier and Wei, arXiv:cond-mat/0403409), while its gaps are usually too narrow, and its spin splittings have had only one test against measurement (Sakano et al., arXiv:1205.3005)."}, "notes": ["The bands, and so the gap, were made self-consistent with spin–orbit coupling, with no atom moved.", "The crystal has an inversion, which with time reversal keeps every level twofold, so no band's spins are split.", "The remaining notes are on the crystal's structure and ground state.", "The gap in r²SCAN is typically 20 to 30% too narrow, by our tests."], "caution": "The crystal's structure or ground state is in some doubt; see the notes after the results.", "structure": {"origin_choice": 2, "cell": {"a": 4.309, "c": 6.956}, "sites": [["K", "2c", 0.25, 0.25, 0.3404], ["Li", "2a", 0.75, 0.25, 0], ["S", "2c", 0.25, 0.25, 0.8121]], "relaxed_in": "r²SCAN", "starting_structure": "a calculated one from the Materials Project"}, "values": {"r²SCAN_gap_without_the_coupling_eV": 3.74, "r²SCAN_gap_with_the_coupling_eV": 3.71, "valence_top_at": "Z", "conduction_bottom_at": "Γ", "valence_spin_splitting_meV": 0, "valence_spin_splitting_coefficient_α_eV_Å": 0, "conduction_spin_splitting_meV": 0, "conduction_spin_splitting_coefficient_α_eV_Å": 0}, "ground_state": {"method": "r²SCAN", "program": "dft", "energy_above_hull_meV_per_atom": 0, "magnetic_order": "none"}, "notes_on_the_results": {"notes": ["Without the coupling, neither edge is a threefold level that lies clear of the other bands, so no split-off energy is given.", "The remaining notes are on the crystal's structure and ground state.", "Learned potentials relaxed some other structures of this formula and put them higher, and DFT didn't calculate them, so one may still be lower."]}, "run_times": {"this_property": ["r²SCAN+SOC single point with band energies (6 atoms, 64 k-points, with a search for the band edges over many further k-points): 5 s on 16 vCPUs (AMD EPYC)."]}}